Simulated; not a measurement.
{"formula": "CaFeB4", "space_group": "Cmmm", "property": "relaxed structure and formation energy", "method": {"name": "r²SCAN", "program": "dft", "known_error": "On magnetic metals in our tests, it missed measured formation enthalpies by 0.08 eV per atom and volumes by 2% on average. Its competing phases and elements may have used any of our builds. Put on one zero, their energies agreed within 0.13 meV per atom in nine of ten, but about one magnetic run in fifty ended in another state."}, "notes": ["A learned potential took the relaxation's first steps, and DFT finished it. No distortion of lower symmetry was looked for, except any that an order of spins or orbitals brings, so the crystal may be unstable against one.", "The hull is built from a list of measured and predicted phases of these elements, in the same method. Most of those were relaxed by a learned potential and then loosely by DFT, which in a few left the potential's cell as it was.", "In our tests the cohesive energies of 22 transition metals missed by 0.4 eV per atom on average, and a compound carries its elements' errors in proportion.", "A label such as B1 counts that element's sites, in the structure's order.", "r²SCAN puts the magnetic metals Cr, Fe and Co too low in energy beside many of their compounds, so one that has been made can seem unstable, most of all where that element is among its competing phases. In our tests, the formation energies of CoSb, Co₂P, Zr₂Co, HfCo₂, FeGe, FeSi and Cr₃Si lay about 0.1 to 0.2 eV per atom above measured ones, but those of Pt's alloys with Cr or Fe (CrPt₃, FePt, FePt₃ and Fe₃Pt) lay about as far below.", "r²SCAN can give a metal moments that are too large, or that the real one lacks, and can choose the wrong order."], "caution": "Some of these results are doubtful; see the notes after them.", "values": {"formation_energy_eV_per_atom": -0.35, "energy_above_hull_meV_per_atom": 51, "cohesive_energy_eV_per_atom": 5.6, "band_gap_eV": 0.0, "states_at_fermi_level_per_eV_per_atom": 0.04, "unenhanced_sommerfeld_coefficient_mJ_per_K2_per_mol_of_atoms": 0.09, "density_g_per_cm3": 4.09, "volume_Å3_per_atom": 9.42, "magnetic_order": "antiferromagnetic", "kind_of_order_is_decided_in_this_method": true, "net_moment_μB_per_formula_unit": 0.0, "dimensions_of_bonding": 3, "is_polar": false, "nearest_neighbours_Å": {"B–B": 1.69, "Fe–B": 2.21, "Ca–B": 2.58}, "neighbours": {"Ca": "14 B at 2.58 to 2.69 Å", "Fe": "10 B (2 at 2.21, 4 at 2.22 and 4 at 2.24 Å) and 1 Fe at 2.40 Å", "B1": "3 B (2 at 1.79 and 1 at 1.96 Å), 2 Fe at 2.21 Å and 4 Ca at 2.68 Å", "B2": "3 B (1 at 1.69 and 2 at 1.72 Å), 4 Fe at 2.22 Å and 2 Ca at 2.58 Å", "B3": "3 B (1 at 1.72, 1 at 1.79 and 1 at 1.82 Å), 2 Fe at 2.24 Å and 4 Ca (2 at 2.65 and 2 at 2.69 Å)"}, "shortest_distances_of_other_pairs_Å": {"Ca–Fe": 3.06, "Ca–Ca": 3.33}, "lowest_mixture_of_other_formulas": [{"formula": "CaB4", "space_group": "P4/mbm", "share_of_atoms": 0.729, "formation_energy_eV_per_atom": -0.466, "structure_is_from": "the Materials Project"}, {"formula": "Fe2B", "space_group": "I4/mcm", "share_of_atoms": 0.25, "formation_energy_eV_per_atom": -0.243, "structure_is_from": "the Materials Project"}, {"formula": "Ca", "share_of_atoms": 0.021}], "energy_above_that_mixture_meV_per_atom": 51}, "structure": {"cell": {"a": 7.267, "b": 9.352, "c": 3.326}, "sites": [["Ca", "4i", 0, 0.1982, 0], ["Fe", "4g", 0.3349, 0, 0], ["B", "4h", 0.1346, 0, 0.5], ["B", "4j", 0, 0.4094, 0.5], ["B", "8q", 0.2213, 0.3449, 0.5]], "relaxed_in": "r²SCAN", "before_relaxation": {"source": "a calculated one, made by putting other elements into a structure from the Materials Project or the Crystallography Open Database and relaxing it with the learned potential PET-OMat", "space_group": "Cmmm", "cell": {"a": 7.257, "b": 9.341, "c": 3.351}, "sites": [["Ca", "4i", 0, 0.1967, 0], ["Fe", "4g", 0.3327, 0, 0], ["B", "4h", 0.1313, 0, 0.5], ["B", "4j", 0, 0.4096, 0.5], ["B", "8q", 0.2219, 0.345, 0.5]]}}, "notes_on_the_results": {"notes": ["The states at the Fermi level are averaged over about 0.1 eV. Its bands overlap so little that this average may be what gives it most of them, so they and the Sommerfeld coefficient are only rough.", "The formation energy is relative to fcc Ca, ferromagnetic bcc Fe and α-rhombohedral B.", "Another structure of this formula, one from Alexandria in space group Pbam, lies 3 meV per atom below the crystal, which counts as a tie, and has nearly the same volume.", "It has no gap, as the valence and conduction bands overlap, by at least 0.15 eV."]}, "run_times": {"relaxation_and_ground_state": ["The learned potential PET-OMat, first guess at the structure, which DFT may not use (12 atoms): 10 s on 4 vCPUs (AMD EPYC).", "r²SCAN single point, 5 runs (12 atoms): from 12 s (384 k-points, light settings) to 27 s (336 k-points, spin-polarised, light settings) on 4 vCPUs (AMD EPYC), summing to 88 s.", "r²SCAN single point, 18 runs (spin-polarised): from 7 s (12 atoms, 432 k-points, light settings) to 23 s (24 atoms, 392 k-points) on 16 vCPUs, summing to 4.1 min.", "r²SCAN relaxation, 4 runs (spin-polarised): from 13 s (12 atoms, 336 k-points, 6 steps) to 26 s (24 atoms, 144 k-points, 9 steps) on 16 vCPUs (AMD EPYC), summing to 79 s.", "r²SCAN single point (12 atoms, 384 k-points, spin-polarised, light settings): 5.2 min on 4 vCPUs (AMD EPYC).", "r²SCAN single point with band energies, 3 runs (24 atoms, 392 k-points, spin-polarised): from 16 s (bands at 7 k-points) to 53 s (bands at 197 k-points) on 16 vCPUs (AMD EPYC), summing to 88 s.", "Together these used 2.3 vCPU-hours."]}}